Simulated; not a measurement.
{"formula": "V11W2", "space_group": "R-3m", "property": "Bader charges", "method": {"name": "r²SCAN, with Bader's analysis of the density", "program": "our DFT code", "known_error": "In our tests on over 100 crystals, our DFT code's and VASP's mean charges of an element differed by 0.01 e in the median, and by about 0.3 e at most, in perchlorates, where our DFT code's match a calculation with all the electrons."}, "notes": ["Sites are numbered by element in the order of the structure's list, and are given only where an element's atoms differ by 0.05 e or more.", "A Bader charge is not an oxidation state: in a salt it's usually smaller, and in an alloy it also counts how the atoms share the space.", "Our own script averages the atoms' charges, and gives any maximum of the density on a bond between two like atoms of a non-metal or metalloid to those atoms.", "Electrons between the atoms, as in an electride, count as an atom's unless the density has a maximum there.", "The values leave out spin–orbit coupling.", "The remaining notes are on the crystal's structure and ground state.", "r²SCAN can give a metal moments that are too large, or that the real one lacks, and can choose the wrong order."], "caution": "The crystal's structure or ground state is in some doubt; see the notes after the results.", "structure": {"cell": {"a": 4.885, "c": 26.453}, "sites": [["V", "3a", 0, 0, 0], ["V", "6c", 0, 0, 0.1678], ["V", "6c", 0, 0, 0.457], ["V", "18h", 0.1653, 0.8347, 0.7435], ["W", "6c", 0, 0, 0.3518]], "relaxed_in": "r²SCAN", "starting_structure": "a calculated one from the Open Quantum Materials Database"}, "values": {"mean_charges_e": {"V": 0.12, "W": -0.67}, "charges_of_unlike_sites_e": {"V1": 0.29, "V2": 0.3, "V3": 0.24, "V4": 0.0}, "mean_basin_volumes_Å3": {"V": 13.0, "W": 19.6}}, "ground_state": {"method": "r²SCAN", "program": "our DFT code", "energy_above_hull_meV_per_atom": 56, "magnetic_order": "ferrimagnetic", "kind_of_order_is_decided_in_this_method": false}, "notes_on_the_results": {"notes": ["The remaining notes are on the crystal's structure and ground state.", "The magnetic order is undecided, since the lowest states are too close to rank with confidence."]}, "run_times": {"this_property": ["Our DFT code, r²SCAN single point with Bader charges (13 atoms, 512 k-points, spin-polarised): 47 s on 16 vCPUs (AMD EPYC)."]}}